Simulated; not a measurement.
{"formula": "Ba2Bi2O5", "space_group": "P2_1/c", "property": "point defect", "of": {"defect": "La on Ba's site"}, "method": {"name": "r²SCAN supercell at one k-point, searched from several starting structures in PBEsol, relaxed in VASP, given its energies by single points in our DFT code, corrected for its size, and set against HSE06's band edges, with VASP's changes of energy in a larger supercell of 108 atoms", "program": "VASP 6.6.1 for the supercells' structures, with our DFT code for their energies, our DFT code for the band edges and the permittivity, and pydefect 0.10.1 for the correction", "known_error": "Twenty donors' levels were 0.15 eV from measured ones on average, but the seven deeper than 0.1 eV were 0.4 off and the worst 1.4; formation energies were 0.5 eV off for Schottky and Frenkel pairs, nearly all in halides, and a like calculation of neutral oxygen vacancies was 0.8 eV off; those tests had no larger supercell. All those tests but the oxygen vacancies' had VASP's energies for the supercells, and not our DFT code's. The cells weren't relaxed again in our DFT code, which would usually change the energies only slightly."}, "notes": ["Charges from +1 to −1 were calculated, in a supercell of 54 atoms whose images lie 9.7 Å apart. There, at one mean-value k-point, away from Γ, VASP relaxed 17 defect structures with PBEsol, and then, with r²SCAN, the best at each charge that the defect held. A relaxation stops, often at its first step in the second functional, once it is predicted to gain under 4 meV more in the first or 8 meV in the second, and that gain is counted. One that runs out of steps may have up to 50 meV left. The size correction (after Kumagai and Oba) uses a static permittivity of 16 to 69 by axis.", "This La has its usual valence at a charge of +1, so at −1 the last electrons may be trapped on the host's atoms beside it. Only the nearest neighbours are listed, so longer bonds may be left out. In such a compound of Bi, HSE06's gap may be too wide as well as too narrow, and the levels' depths err with it. The edges' error also passes into the formation energies of charged states, and of those with a shallow or localised carrier.", "The remaining notes are on the crystal's structure and ground state.", "With spin–orbit coupling a gap in r²SCAN is usually too narrow, so it needn't be nearer the real one than the gap without."], "caution": "Some of these results are doubtful; see the notes after them.", "structure": {"cell": {"a": 7.415, "b": 7.543, "c": 6.167, "beta": 100.4}, "sites": [["Ba", "4e", 0.3664, 0.0759, 0.2243], ["Bi", "4e", 0.1293, 0.6199, 0.2298], ["O", "2a", 0, 0, 0], ["O", "4e", 0.3089, 0.7313, 0.961], ["O", "4e", 0.3138, 0.0874, 0.7567]], "relaxed_in": "r²SCAN", "starting_structure": "a calculated one from the Materials Project"}, "values": {"host_band_gap_eV": 2.94, "stable_charges": null, "transition_levels": [{"charges": "+1/0", "above_valence_band_eV": null, "below_conduction_band_eV": null}], "formation_energy_with_fermi_level_at_valence_band_top_eV": {"+1": -1.22, "0": null}, "formation_energy_with_fermi_level_in_mid_gap_eV": 0.25, "growth_for_these_energies": {"favours_the_defect": "most", "chemical_potentials_from_elements_at_0_K_eV": {"La": -5.72, "Ba": -3.61}, "in_equilibrium_with": ["elemental Bi", "solid La₂O₃ from the Materials Project", "solid La₃Bi₅O₁₂ (structure by analogy)"]}}, "ground_state": {"method": "r²SCAN", "program": "our DFT code", "energy_above_hull_meV_per_atom": 0, "magnetic_order": "none"}, "notes_on_the_results": {"notes": ["Aligned by the mean electrostatic potential, HSE06's valence-band top lies 0.47 eV below r²SCAN's, and its conduction-band bottom 0.16 eV above r²SCAN's, whose gap is 2.31 eV with the supercell's settings. These values leave out spin–orbit coupling, which narrows the ground state's gap by 0.12 eV. Unless it is said below, a deep level stays put while those edges move, so its depth changes by that edge's shift.", "The formation energies and levels are from single points in our DFT code with r²SCAN, at the same k-point, on the structures that VASP relaxed: the perfect cell's and the defect's at charges of +1 and −1. The elements' energies are our DFT code's too, as the chemical potentials are. The structures, the spins, the orbitals that decide which states count, the trapped electron's binding and the changes in the larger supercell are VASP's. So are r²SCAN's own gap and band edges above.", "With r²SCAN, VASP also relaxed the states that are stable or nearly so in a larger supercell, of 108 atoms whose images lie 12.9 Å apart, and corrected them likewise. That changed their energies by +0.05 eV at +1 and +0.01 eV at −1. The results include those changes, while the structures and any other state's energy are the first cell's. Counting from the valence-band top, the first cell alone gave (+1/−1) unsettled at 2.65 eV.", "The level (+1/0) isn't settled: at a charge of 0, the search for a trapped electron found only one that has at most a quarter of its orbital on any one atom, and whose depth this method can't give. Whatever that state's energy, the charges +1 and −1 cross 2.64 eV above the valence-band top and 0.30 eV below the conduction-band bottom, so the donor level is at least that deep.", "At a charge of +1, it has 7 O at 2.37 to 3.21 Å, where Ba had 7 O at 2.58 to 3.05 Å. At a charge of −1, it has 7 O at 2.35 to 2.96 Å, where Ba had 7 O at 2.58 to 3.05 Å, and one O atom has moved 0.8 Å towards the defect's site.", "Where La has a partly filled d or f shell, its levels are less sure, since r²SCAN misplaces such a shell. At a charge of −1 the extra electrons spread widely from each of the search's usual starting structures that settled in PBEsol, whose conduction band lies too low. So four distorted starting structures were relaxed again at a k-point where that band lies 0.38 eV higher. The lowest structure that kept those electrons localised was relaxed in r²SCAN at the usual k-point, and kept them there too.", "These further numbers aren't settled. At a charge of 0 the search for a trapped electron found one that is bound by 0.21 eV, but only 23% of it lies on its leading atom. The distortion that traps the electron costs 0.68 eV, so that its light would peak at 2.05 eV.", "Whether a charge more negative than 0 is stable isn't known, since that turns on an energy that this method can't give.", "These numbers aren't settled, and are only for information. The charges that came out stable are +1 and −1. With the Fermi level at the valence-band top, the formation energy came out at 1.71 eV or less at a charge of 0 and 4.06 eV at −1. A bound isn't a run's energy, but that of the next charge with a weakly bound carrier added. Counted from the valence-band top, the runs put the level (+1/−1) at 2.64 eV.", "O₂ is taken as no richer than at 1000 K and 1 bar, and all else is at 0 K. With the Fermi level less than 1.22 eV above the valence-band top its energy is below zero, so it would form until it had pushed the Fermi level back.", "The remaining notes are on the crystal's structure and ground state.", "Learned potentials relaxed some other structures of this formula and put them higher, and DFT didn't calculate them, so one may still be lower.", "Without spin–orbit coupling, a wide gap in r²SCAN of an oxide of Bi is typically within about 10% of the measured edge of absorption."]}, "run_times": {"this_property": ["Our DFT code, r²SCAN single point, 4 runs: from 12 s (18 atoms, 36 k-points) to 22 s (54 atoms, 1 k-point, charged cell) on 4 vCPUs, summing to 75 s.", "Our DFT code, HSE06 single point with band energies (18 atoms, 36 k-points, bands at 6 k-points): 2.6 min on 16 vCPUs (AMD EPYC).", "Our DFT code, r²SCAN single point with band energies (18 atoms, 60 k-points, bands at 4 k-points): 21 s on 4 vCPUs (AMD EPYC).", "Our DFT code, r²SCAN DFPT Γ-point phonons, permittivity and Born charges with their ground state (18 atoms, 48 k-points, further k-points of its own for the field's response): 74 s on 16 vCPUs (AMD EPYC).", "Our DFT code, r²SCAN DFPT Γ-point phonons with their ground state (18 atoms, 160 k-points): 1.9 min on 16 vCPUs (AMD EPYC).", "pydefect, finite-size charge corrections, 22 runs: 2 to 4 s each on 4 vCPUs (AMD EPYC), summing to 60 s.", "Its runs, timed or not, include those on the perfect crystal, and any on an element, but not those behind its hull of competing phases."]}}